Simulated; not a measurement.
{"material": "amorphous Ti₀.₆Zr₀.₄O₂ on InGaAs₂", "family": "amorphous insulators on silicon, germanium and other cubic channels", "design": {"channel": "InGaAs2", "host": "Ti", "guest": "Zr", "share": 0.4, "nitrogen": 0}, "what": "one periodic stack of amorphous Ti₀.₆Zr₀.₄O₂ and InGaAs₂(001), with two interfaces", "formula": "Ga24In24Ti28Zr19As40O106", "method": "A stack is periodic, with two abrupt interfaces on InGaAs₂(001), and has no native oxide, interlayer, hydrogen or fixed charge. Both of the channel's faces end in Ga and In. The insulator has just enough extra anions to take the electrons of the faces' cut bonds. The channel is an unstrained, ordered cell of eight atoms, and not a random alloy. The insulator was melted and quenched between the faces by the learned potential PET-MAD, with every mass set to 25 u, under restraints that keep the channel whole, its back bonds free of anions, the anions apart and the film unpolarised. Then r²SCAN relaxed it for up to about eight steps at one k-point, with the channel's inner planes held, and lined up the two sides by the potentials at their atoms. The insulator's edges are medians over 6 cells of the glass alone, which PET-MAD quenched and r²SCAN relaxed. They are from PBE0 with 1/ε∞ of exact exchange, in one snapshot of PET-MAD's zero-point and 300 K vibrations. The channel's edges are HSE06's at r²SCAN's lattice, with the valence edge raised as spin–orbit coupling raises r²SCAN's. The code is our DFT code, but for the channel's lattice and spin–orbit shift and the glass's ε∞, which are VASP's.", "check_against_measurements": {"summary": "This method failed its check, against internal photoemission from one group on 12 channels and photoemission from seven groups on silicon. Between channels, a change in the insulator's conduction edge over the channel's valence edge was 0.68 eV off (root mean square), where 0.5 was allowed and predicting no change gives 0.70. A change of insulator was 0.69 eV off for electrons, against 0.64, and 0.87 for holes, against 0.92. Without silica, both were about twice as far off as predicting no change. Against internal photoemission, the conduction edges of insulators other than silica lay 0.5 eV too low on silicon, on average, and 0.5 eV too high on germanium. Barriers for holes were 0.7 eV too high on average, and Al₂O₃'s and HfO₂'s on silicon 0.9 to 2.3 eV too high. Nine of the alloy channels weren't compared, SiGe among them. The channel's gap, which the barrier for electrons subtracts, is unchecked, as are the density, the permittivity and the bonds.", "properties": {}}, "caveats": ["The potential feels no long-range field, and it sets where the ions near the interface end up, and so the interface's dipole. Melting eight pairs again in r²SCAN moved their mean barriers by up to 0.7 eV, and the standard errors leave that out.", "A stack has a gap if r²SCAN gives it over 0.3 eV at its one k-point. The others are averaged in, and the mean is unsound if they are the majority.", "By our own rule, a cell is partly crystallised if its cations' strongest Bragg peak is over half a perfect crystal's. Glassy ones have 0.15 to 0.4 of it, and some lie between.", "The hybrid's gaps of these glasses can miss those of real films by about 2 eV either way. Silica's is 9.9 eV against a measured 8.9 (Afanas'ev and Stesmans, 2000)."], "this_stack": {"electron_barrier_ev": 1.769, "hole_barrier_ev": 2.678, "r2scan_gap_at_one_k_point_ev": 1.475}, "mean_of_all_stacks": {"electron_barrier_ev": 1.764, "hole_barrier_ev": 2.683, "percent_with_a_gap": 100.0}, "partly_crystallised": false, "strongest_bragg_peak_of_the_cations": 0.284, "mean_atom_of_the_channel_faces": {"bonds_to_insulator_anions": 2.25, "bonds_to_insulator_cations": 0.188, "bonds_along_the_face": 0.0, "share_with_under_four_bonds": 0.0}, "largest_force_left_ev_angstrom": 0.067, "quench_ps": 14.7, "structure_from_learned_potential": {"lattice_angstrom": [[11.782, 0.0, 0.0], [0.0, 11.782, 0.0], [0.0, 0.0, 30.666]], "sites_fractional": [["Ga", 0.0244, 0.0351, 0.4777], ["In", 0.2507, 0.2426, 0.4725], ["Ga", 0.9641, 0.4912, 0.4746], ["In", 0.232, 0.7628, 0.4831], ["Ga", 0.5484, 0.0235, 0.4867], ["In", 0.7473, 0.2445, 0.4807], ["Ga", 0.5148, 0.5152, 0.4764], ["In", 0.731, 0.739, 0.4924], ["As", 0.1142, 0.3837, 0.4329], ["As", 0.4048, 0.1231, 0.4348], ["As", 0.1159, 0.8875, 0.4314], ["As", 0.3785, 0.6357, 0.4357], ["As", 0.6138, 0.3729, 0.4319], ["As", 0.891, 0.1371, 0.4309], ["As", 0.6288, 0.8784, 0.4364], ["As", 0.877, 0.6428, 0.4333], ["Ga", 0.0041, 0.2574, 0.3831], ["In", 0.2602, 0.0061, 0.3849], ["Ga", 0.0009, 0.7544, 0.3845], ["In", 0.2534, 0.5061, 0.3849], ["Ga", 0.5013, 0.2522, 0.3836], ["In", 0.7572, 0.0026, 0.3853], ["Ga", 0.5022, 0.755, 0.3868], ["In", 0.7515, 0.5027, 0.3857], ["As", 0.1151, 0.125, 0.3362], ["As", 0.385, 0.375, 0.3362], ["As", 0.1151, 0.625, 0.3362], ["As", 0.385, 0.875, 0.3362], ["As", 0.6151, 0.125, 0.3362], ["As", 0.885, 0.375, 0.3362], ["As", 0.6151, 0.625, 0.3362], ["As", 0.885, 0.875, 0.3362], ["Ga", 0.0, 0.0, 0.2881], ["In", 0.25, 0.25, 0.2881], ["Ga", 0.0, 0.5, 0.2881], ["In", 0.25, 0.75, 0.2881], ["Ga", 0.5, 0.0, 0.2881], ["In", 0.75, 0.25, 0.2881], ["Ga", 0.5, 0.5, 0.2881], ["In", 0.75, 0.75, 0.2881], ["As", 0.1151, 0.375, 0.2401], ["As", 0.385, 0.125, 0.2401], ["As", 0.1151, 0.875, 0.2401], ["As", 0.385, 0.625, 0.2401], ["As", 0.6151, 0.375, 0.2401], ["As", 0.885, 0.125, 0.2401], ["As", 0.6151, 0.875, 0.2401], ["As", 0.885, 0.625, 0.2401], ["Ga", 0.0, 0.25, 0.1921], ["In", 0.25, 0.0, 0.1921], ["Ga", 0.0, 0.75, 0.1921], ["In", 0.25, 0.5, 0.1921], ["Ga", 0.5, 0.25, 0.1921], ["In", 0.75, 0.0, 0.1921], ["Ga", 0.5, 0.75, 0.1921], ["In", 0.75, 0.5, 0.1921], ["As", 0.1151, 0.125, 0.1441], ["As", 0.385, 0.375, 0.1441], ["As", 0.1151, 0.625, 0.1441], ["As", 0.385, 0.875, 0.1441], ["As", 0.6151, 0.125, 0.1441], ["As", 0.885, 0.375, 0.1441], ["As", 0.6151, 0.625, 0.1441], ["As", 0.885, 0.875, 0.1441], ["Ga", 0.9993, 0.9981, 0.0991], ["In", 0.2453, 0.2579, 0.0953], ["Ga", 0.994, 0.5027, 0.0944], ["In", 0.2476, 0.751, 0.0964], ["Ga", 0.5013, 0.9971, 0.0986], ["In", 0.748, 0.2563, 0.0941], ["Ga", 0.4995, 0.5025, 0.0926], ["In", 0.7607, 0.7363, 0.0929], ["As", 0.1183, 0.3909, 0.0445], ["As", 0.3732, 0.1118, 0.0545], ["As", 0.1005, 0.8677, 0.0505], ["As", 0.3728, 0.626, 0.045], ["As", 0.6128, 0.3723, 0.0392], ["As", 0.8975, 0.1277, 0.0518], ["As", 0.6176, 0.8738, 0.0511], ["As", 0.8696, 0.5937, 0.0408], ["Ga", 0.0298, 0.2364, 0.0027], ["In", 0.2278, 0.9981, 0.0048], ["Ga", 0.9903, 0.7299, 0.0035], ["In", 0.22, 0.5363, 0.9874], ["Ga", 0.4929, 0.2194, 0.0061], ["In", 0.7398, 0.0205, 0.0099], ["Ga", 0.4737, 0.7803, 0.0063], ["In", 0.7288, 0.4324, 0.9653], ["O", 0.7996, 0.2805, 0.7273], ["O", 0.2915, 0.1076, 0.5952], ["O", 0.4165, 0.4462, 0.8886], ["O", 0.986, 0.7729, 0.896], ["O", 0.5125, 0.2112, 0.8743], ["Zr", 0.6694, 0.2434, 0.6884], ["O", 0.546, 0.1274, 0.5984], ["O", 0.8446, 0.5465, 0.6939], ["O", 0.4987, 0.217, 0.6974], ["O", 0.2995, 0.2818, 0.5362], ["O", 0.118, 0.6918, 0.5286], ["O", 0.7305, 0.6715, 0.8445], ["O", 0.3749, 0.8332, 0.7045], ["O", 0.2253, 0.5059, 0.5522], ["O", 0.9435, 0.0932, 0.6905], ["O", 0.3975, 0.9693, 0.828], ["O", 0.6061, 0.4156, 0.6871], ["O", 0.269, 0.0559, 0.7524], ["O", 0.8406, 0.4046, 0.4909], ["Zr", 0.6493, 0.9095, 0.728], ["O", 0.1413, 0.1194, 0.5035], ["Ti", 0.2097, 0.9541, 0.7951], ["O", 0.8892, 0.6723, 0.6187], ["O", 0.7782, 0.2662, 0.5495], ["O", 0.5198, 0.9842, 0.9097], ["O", 0.1981, 0.0888, 0.8318], ["Zr", 0.2438, 0.6668, 0.5823], ["Ti", 0.4168, 0.1131, 0.7311], ["Ti", 0.3175, 0.9037, 0.6589], ["Ti", 0.7692, 0.9848, 0.8239], ["O", 0.9259, 0.2496, 0.9583], ["O", 0.5101, 0.4652, 0.6111], ["O", 0.7877, 0.8678, 0.8773], ["O", 0.0801, 0.471, 0.675], ["O", 0.4263, 0.8906, 0.6164], ["Ti", 0.4179, 0.6988, 0.7291], ["Ti", 0.7422, 0.7481, 0.6072], ["Zr", 0.1659, 0.6255, 0.7885], ["O", 0.0859, 0.404, 0.8583], ["O", 0.0489, 0.3241, 0.5395], ["Ti", 0.2543, 0.2419, 0.9346], ["O", 0.603, 0.7507, 0.714], ["O", 0.1472, 0.8988, 0.856], ["O", 0.0337, 0.756, 0.6945], ["O", 0.9241, 0.2468, 0.8506], ["O", 0.6123, 0.441, 0.8407], ["O", 0.6661, 0.905, 0.7938], ["O", 0.6896, 0.063, 0.6892], ["O", 0.6699, 0.292, 0.9224], ["O", 0.8233, 0.9091, 0.7193], ["O", 0.0852, 0.9581, 0.7606], ["Ti", 0.3814, 0.9348, 0.9236], ["Zr", 0.881, 0.5387, 0.7627], ["O", 0.4747, 0.5794, 0.6951], ["O", 0.3, 0.6006, 0.9275], ["Ti", 0.4664, 0.6062, 0.917], ["O", 0.8017, 0.0448, 0.5999], ["O", 0.3291, 0.3967, 0.7122], ["O", 0.5858, 0.5003, 0.9296], ["O", 0.2742, 0.2768, 0.8677], ["O", 0.1919, 0.916, 0.9387], ["O", 0.0399, 0.0882, 0.5901], ["O", 0.6118, 0.7525, 0.5674], ["O", 0.9644, 0.5343, 0.5353], ["O", 0.3853, 0.2997, 0.631], ["O", 0.5143, 0.0124, 0.7458], ["Zr", 0.3576, 0.4092, 0.5757], ["Ti", 0.4059, 0.8108, 0.8306], ["O", 0.306, 0.0767, 0.9071], ["Zr", 0.1005, 0.2422, 0.8318], ["O", 0.7183, 0.2479, 0.6285], ["O", 0.9304, 0.578, 0.8329], ["O", 0.0113, 0.1864, 0.7724], ["O", 0.177, 0.6282, 0.8588], ["O", 0.9317, 0.4347, 0.6074], ["O", 0.8478, 0.4632, 0.9185], ["O", 0.8365, 0.7585, 0.548], ["O", 0.2829, 0.6404, 0.7406], ["Zr", 0.1009, 0.1067, 0.7155], ["O", 0.4824, 0.7178, 0.7858], ["Zr", 0.9133, 0.4316, 0.8622], ["Ti", 0.2029, 0.3858, 0.6667], ["Ti", 0.4595, 0.822, 0.5654], ["O", 0.1877, 0.3014, 0.7784], ["O", 0.9896, 0.9987, 0.911], ["Ti", 0.8335, 0.4163, 0.5536], ["O", 0.716, 0.4982, 0.5644], ["O", 0.294, 0.4839, 0.8093], ["O", 0.3847, 0.9009, 0.9821], ["Ti", 0.0772, 0.8405, 0.6484], ["Zr", 0.6295, 0.1192, 0.9155], ["O", 0.6072, 0.6167, 0.5057], ["O", 0.4753, 0.465, 0.5317], ["Zr", 0.1599, 0.19, 0.5665], ["O", 0.3044, 0.4959, 0.6363], ["Zr", 0.3778, 0.1427, 0.8431], ["O", 0.7906, 0.0291, 0.9448], ["O", 0.4883, 0.9303, 0.5273], ["O", 0.4228, 0.6516, 0.58], ["O", 0.0805, 0.6062, 0.6054], ["Zr", 0.9631, 0.8316, 0.7478], ["O", 0.6484, 0.1183, 0.5147], ["O", 0.3079, 0.7968, 0.5429], ["O", 0.4049, 0.2273, 0.7843], ["O", 0.5079, 0.7125, 0.9547], ["O", 0.7268, 0.8582, 0.6437], ["O", 0.4867, 0.6712, 0.8634], ["Ti", 0.4544, 0.4336, 0.6661], ["Ti", 0.3175, 0.363, 0.7709], ["O", 0.0913, 0.1735, 0.8961], ["O", 0.1573, 0.962, 0.6724], ["Zr", 0.8868, 0.7463, 0.8388], ["Ti", 0.6963, 0.1536, 0.5816], ["Ti", 0.5575, 0.3753, 0.8879], ["O", 0.8515, 0.393, 0.799], ["O", 0.3895, 0.2504, 0.9606], ["Ti", 0.9837, 0.6975, 0.5631], ["O", 0.1673, 0.3388, 0.6074], ["O", 0.3708, 0.0531, 0.6749], ["Ti", 0.8301, 0.0054, 0.668], ["Ti", 0.5706, 0.5809, 0.5704], ["O", 0.2783, 0.8024, 0.7996], ["O", 0.0492, 0.5326, 0.7598], ["O", 0.2066, 0.3904, 0.9388], ["O", 0.7553, 0.0981, 0.8716], ["O", 0.1694, 0.2371, 0.6869], ["Zr", 0.1618, 0.7507, 0.9055], ["Zr", 0.6077, 0.6038, 0.8166], ["O", 0.6874, 0.5546, 0.7605], ["O", 0.8824, 0.8205, 0.9761], ["Ti", 0.9452, 0.9773, 0.5788], ["O", 0.6053, 0.1257, 0.9825], ["O", 0.1093, 0.6768, 0.9661], ["O", 0.1641, 0.1632, 0.9791], ["Ti", 0.1469, 0.0168, 0.8928], ["O", 0.7774, 0.1129, 0.7887], ["Ti", 0.8618, 0.2361, 0.778], ["Ti", 0.4127, 0.1457, 0.6269], ["Ti", 0.8802, 0.8879, 0.9238], ["O", 0.3387, 0.8126, 0.889], ["O", 0.8974, 0.9097, 0.8084], ["Zr", 0.9082, 0.1519, 0.9079], ["Zr", 0.2494, 0.4701, 0.8772], ["Ti", 0.9562, 0.546, 0.6485], ["O", 0.9404, 0.9163, 0.6406], ["O", 0.6604, 0.6264, 0.6303], ["O", 0.227, 0.7808, 0.6335], ["O", 0.0433, 0.8358, 0.5836], ["O", 0.0537, 0.751, 0.7966], ["O", 0.8554, 0.7083, 0.769], ["Ti", 0.081, 0.4436, 0.571], ["O", 0.9356, 0.9763, 0.5206], ["Zr", 0.6571, 0.5874, 0.6956]]}, "structure_after_r2scan": {"lattice_angstrom": [[11.782, 0.0, 0.0], [0.0, 11.782, 0.0], [0.0, 0.0, 30.666]], "sites_fractional": [["Ga", 0.0208, 0.033, 0.4762], ["In", 0.2474, 0.2418, 0.4723], ["Ga", 0.9632, 0.4892, 0.4756], ["In", 0.228, 0.7595, 0.4806], ["Ga", 0.5467, 0.0223, 0.4854], ["In", 0.7453, 0.2445, 0.4805], ["Ga", 0.5105, 0.5139, 0.4771], ["In", 0.7257, 0.7377, 0.4938], ["As", 0.1117, 0.3825, 0.4331], ["As", 0.4027, 0.1239, 0.4346], ["As", 0.1119, 0.8862, 0.43], ["As", 0.3776, 0.6352, 0.4351], ["As", 0.611, 0.3729, 0.4323], ["As", 0.8886, 0.1379, 0.4304], ["As", 0.627, 0.8757, 0.436], ["As", 0.8754, 0.6421, 0.4347], ["Ga", 0.0033, 0.2564, 0.3829], ["In", 0.2591, 0.0051, 0.385], ["Ga", 0.998, 0.7517, 0.3843], ["In", 0.2522, 0.5043, 0.385], ["Ga", 0.5006, 0.252, 0.3834], ["In", 0.7559, 0.0012, 0.3855], ["Ga", 0.502, 0.7544, 0.3864], ["In", 0.7511, 0.5024, 0.3864], ["As", 0.1151, 0.125, 0.3362], ["As", 0.385, 0.375, 0.3362], ["As", 0.1151, 0.625, 0.3362], ["As", 0.385, 0.875, 0.3362], ["As", 0.6151, 0.125, 0.3362], ["As", 0.885, 0.375, 0.3362], ["As", 0.6151, 0.625, 0.3362], ["As", 0.885, 0.875, 0.3362], ["Ga", 0.0, 0.0, 0.2881], ["In", 0.25, 0.25, 0.2881], ["Ga", 0.0, 0.5, 0.2881], ["In", 0.25, 0.75, 0.2881], ["Ga", 0.5, 0.0, 0.2881], ["In", 0.75, 0.25, 0.2881], ["Ga", 0.5, 0.5, 0.2881], ["In", 0.75, 0.75, 0.2881], ["As", 0.1151, 0.375, 0.2401], ["As", 0.385, 0.125, 0.2401], ["As", 0.1151, 0.875, 0.2401], ["As", 0.385, 0.625, 0.2401], ["As", 0.6151, 0.375, 0.2401], ["As", 0.885, 0.125, 0.2401], ["As", 0.6151, 0.875, 0.2401], ["As", 0.885, 0.625, 0.2401], ["Ga", 0.0, 0.25, 0.1921], ["In", 0.25, 0.0, 0.1921], ["Ga", 0.0, 0.75, 0.1921], ["In", 0.25, 0.5, 0.1921], ["Ga", 0.5, 0.25, 0.1921], ["In", 0.75, 0.0, 0.1921], ["Ga", 0.5, 0.75, 0.1921], ["In", 0.75, 0.5, 0.1921], ["As", 0.1151, 0.125, 0.1441], ["As", 0.385, 0.375, 0.1441], ["As", 0.1151, 0.625, 0.1441], ["As", 0.385, 0.875, 0.1441], ["As", 0.6151, 0.125, 0.1441], ["As", 0.885, 0.375, 0.1441], ["As", 0.6151, 0.625, 0.1441], ["As", 0.885, 0.875, 0.1441], ["Ga", 0.0008, 0.9962, 0.0988], ["In", 0.2475, 0.2555, 0.0952], ["Ga", 0.9949, 0.5007, 0.0942], ["In", 0.2497, 0.7483, 0.0963], ["Ga", 0.5028, 0.9952, 0.0983], ["In", 0.7488, 0.2551, 0.0939], ["Ga", 0.5002, 0.5008, 0.0927], ["In", 0.7621, 0.7345, 0.0932], ["As", 0.1183, 0.3861, 0.0442], ["As", 0.3727, 0.1072, 0.0539], ["As", 0.0998, 0.8629, 0.0503], ["As", 0.3738, 0.621, 0.0445], ["As", 0.612, 0.3682, 0.0385], ["As", 0.8976, 0.125, 0.0515], ["As", 0.6185, 0.87, 0.0508], ["As", 0.8678, 0.589, 0.041], ["Ga", 0.0297, 0.2309, 0.0021], ["In", 0.2292, 0.9909, 0.0046], ["Ga", 0.9904, 0.7242, 0.0038], ["In", 0.2191, 0.5299, 0.9875], ["Ga", 0.4937, 0.2123, 0.0054], ["In", 0.7425, 0.0145, 0.0094], ["Ga", 0.4762, 0.7737, 0.0062], ["In", 0.7293, 0.425, 0.965], ["O", 0.8046, 0.2731, 0.7274], ["O", 0.2853, 0.0937, 0.5909], ["O", 0.4163, 0.438, 0.8884], ["O", 0.9848, 0.7628, 0.8956], ["O", 0.5128, 0.2057, 0.8744], ["Zr", 0.6728, 0.2335, 0.6894], ["O", 0.5471, 0.1086, 0.5945], ["O", 0.8441, 0.5405, 0.6938], ["O", 0.5062, 0.2108, 0.7044], ["O", 0.297, 0.2761, 0.5363], ["O", 0.1168, 0.6851, 0.5266], ["O", 0.7295, 0.6611, 0.8436], ["O", 0.376, 0.82, 0.7015], ["O", 0.2251, 0.5003, 0.5558], ["O", 0.9488, 0.0823, 0.6895], ["O", 0.3936, 0.9576, 0.8263], ["O", 0.6092, 0.4047, 0.6851], ["O", 0.2692, 0.0435, 0.7511], ["O", 0.8407, 0.4012, 0.4919], ["Zr", 0.6519, 0.8954, 0.7245], ["O", 0.1362, 0.1186, 0.5024], ["Ti", 0.2136, 0.9434, 0.7957], ["O", 0.8848, 0.6672, 0.618], ["O", 0.7762, 0.2629, 0.5499], ["O", 0.515, 0.9812, 0.9066], ["O", 0.1991, 0.0783, 0.8317], ["Zr", 0.2384, 0.6688, 0.5786], ["Ti", 0.4189, 0.101, 0.7307], ["Ti", 0.315, 0.8978, 0.6583], ["Ti", 0.7678, 0.9737, 0.823], ["O", 0.9271, 0.242, 0.9569], ["O", 0.507, 0.4609, 0.6117], ["O", 0.787, 0.858, 0.8765], ["O", 0.0781, 0.4657, 0.6742], ["O", 0.4204, 0.8959, 0.6141], ["Ti", 0.4174, 0.6864, 0.7281], ["Ti", 0.7366, 0.7456, 0.609], ["Zr", 0.1652, 0.6123, 0.7885], ["O", 0.0866, 0.3933, 0.8573], ["O", 0.049, 0.3233, 0.5397], ["Ti", 0.2539, 0.2336, 0.9351], ["O", 0.6004, 0.7356, 0.7142], ["O", 0.1477, 0.8871, 0.8561], ["O", 0.0322, 0.7483, 0.6933], ["O", 0.9242, 0.2364, 0.8507], ["O", 0.6108, 0.4308, 0.8399], ["O", 0.6683, 0.8942, 0.7914], ["O", 0.6943, 0.0551, 0.6894], ["O", 0.6704, 0.2851, 0.9222], ["O", 0.8277, 0.9008, 0.7187], ["O", 0.0873, 0.9462, 0.7614], ["Ti", 0.3807, 0.9244, 0.9236], ["Zr", 0.8802, 0.5278, 0.763], ["O", 0.4742, 0.5624, 0.6969], ["O", 0.299, 0.5921, 0.9275], ["Ti", 0.4659, 0.5984, 0.9171], ["O", 0.7996, 0.0334, 0.5983], ["O", 0.33, 0.3778, 0.7132], ["O", 0.585, 0.4932, 0.9295], ["O", 0.2737, 0.266, 0.8683], ["O", 0.1925, 0.9054, 0.9389], ["O", 0.0352, 0.0799, 0.5882], ["O", 0.6095, 0.751, 0.5685], ["O", 0.9619, 0.5317, 0.5364], ["O", 0.3978, 0.2798, 0.6288], ["O", 0.5135, 0.9938, 0.7418], ["Zr", 0.3575, 0.4, 0.5768], ["Ti", 0.4055, 0.7988, 0.8301], ["O", 0.3041, 0.066, 0.9075], ["Zr", 0.1007, 0.2309, 0.8323], ["O", 0.7146, 0.2352, 0.6284], ["O", 0.9294, 0.5672, 0.8327], ["O", 0.0093, 0.1742, 0.7733], ["O", 0.1765, 0.6164, 0.8589], ["O", 0.9285, 0.4303, 0.6081], ["O", 0.8473, 0.4571, 0.9182], ["O", 0.8331, 0.7579, 0.5491], ["O", 0.282, 0.629, 0.7404], ["Zr", 0.1025, 0.0978, 0.7178], ["O", 0.4802, 0.7066, 0.7852], ["Zr", 0.9139, 0.4213, 0.8626], ["Ti", 0.1986, 0.3755, 0.6684], ["Ti", 0.4566, 0.8206, 0.5642], ["O", 0.1873, 0.2854, 0.7777], ["O", 0.9896, 0.9869, 0.911], ["Ti", 0.8301, 0.4128, 0.5544], ["O", 0.7119, 0.4957, 0.5641], ["O", 0.292, 0.4693, 0.8092], ["O", 0.3866, 0.8942, 0.982], ["Ti", 0.0757, 0.8331, 0.6474], ["Zr", 0.6297, 0.1125, 0.9153], ["O", 0.6001, 0.6167, 0.5067], ["O", 0.4709, 0.4627, 0.5324], ["Zr", 0.1541, 0.1833, 0.5655], ["O", 0.3073, 0.4734, 0.6398], ["Zr", 0.3792, 0.1308, 0.8456], ["O", 0.7914, 0.0214, 0.9441], ["O", 0.4889, 0.926, 0.5257], ["O", 0.4178, 0.6519, 0.5802], ["O", 0.0775, 0.6043, 0.6053], ["Zr", 0.965, 0.8217, 0.748], ["O", 0.6495, 0.1146, 0.5133], ["O", 0.3065, 0.7963, 0.54], ["O", 0.4032, 0.2113, 0.7865], ["O", 0.5079, 0.7066, 0.9539], ["O", 0.7163, 0.8502, 0.6484], ["O", 0.4856, 0.6604, 0.8628], ["Ti", 0.4539, 0.4159, 0.6669], ["Ti", 0.3184, 0.3466, 0.7721], ["O", 0.0906, 0.1615, 0.8957], ["O", 0.1558, 0.9535, 0.672], ["Zr", 0.8855, 0.7356, 0.8383], ["Ti", 0.6958, 0.1443, 0.5805], ["Ti", 0.5574, 0.3679, 0.8879], ["O", 0.8489, 0.3834, 0.7999], ["O", 0.3908, 0.2431, 0.9594], ["Ti", 0.9775, 0.6912, 0.5629], ["O", 0.1654, 0.3292, 0.6086], ["O", 0.3703, 0.0502, 0.6733], ["Ti", 0.834, 0.9979, 0.6679], ["Ti", 0.5652, 0.577, 0.5712], ["O", 0.277, 0.79, 0.7995], ["O", 0.0484, 0.5201, 0.7597], ["O", 0.2051, 0.3818, 0.9389], ["O", 0.7534, 0.0882, 0.8709], ["O", 0.1658, 0.2277, 0.6875], ["Zr", 0.1616, 0.7395, 0.9055], ["Zr", 0.6067, 0.593, 0.8159], ["O", 0.6875, 0.5427, 0.7602], ["O", 0.8815, 0.8136, 0.9764], ["Ti", 0.9419, 0.9669, 0.5765], ["O", 0.6053, 0.1169, 0.9818], ["O", 0.1081, 0.6702, 0.9658], ["O", 0.1637, 0.1564, 0.9789], ["Ti", 0.1468, 0.0054, 0.8928], ["O", 0.7768, 0.1029, 0.7879], ["Ti", 0.8611, 0.2267, 0.779], ["Ti", 0.4102, 0.1254, 0.621], ["Ti", 0.8806, 0.8759, 0.9232], ["O", 0.3398, 0.8025, 0.8888], ["O", 0.8971, 0.8989, 0.8078], ["Zr", 0.908, 0.1402, 0.908], ["Zr", 0.2492, 0.4593, 0.8776], ["Ti", 0.9542, 0.5429, 0.6487], ["O", 0.9354, 0.9036, 0.6385], ["O", 0.6566, 0.6227, 0.6305], ["O", 0.2258, 0.7772, 0.6317], ["O", 0.0439, 0.8284, 0.5819], ["O", 0.0537, 0.7382, 0.7964], ["O", 0.8562, 0.6982, 0.7685], ["Ti", 0.0806, 0.438, 0.5738], ["O", 0.9335, 0.9686, 0.5184], ["Zr", 0.6563, 0.5747, 0.6955]]}, "definitions": "The barrier for holes is the channel's valence edge less the insulator's, and that for electrons is the insulator's conduction edge less the channel's. By our own rule, the glass's valence edge passes over one filled level for every 20 anions, which in oxides usually puts it 0.2 to 0.7 eV under the highest, and with nitrogen can put it further. Its conduction edge passes over up to as many empty levels that are spread over fewer than ten atoms.", "run_times": ["r²SCAN and HSE06 on the channel's crystal in our DFT code (8 atoms): 279 s on 16 vCPUs (AMD EPYC).", "melt, quench and vibrations of the glass with PET-MAD, 6 runs (105 atoms): 2,243 to 2,755 s each on 4 vCPUs (AMD EPYC).", "r²SCAN relaxation of the glass in our DFT code, 6 runs (105 atoms): 144 to 437 s each on 16 vCPUs (AMD EPYC, Intel Xeon).", "levels of the glass in our DFT code, once with HSE06 and twice with dielectric-dependent PBE0, 6 runs (105 atoms): 324 to 544 s each on 16 vCPUs (AMD EPYC, Intel Xeon).", "melt and quench of the insulator on the channel with PET-MAD, 10 runs (241 atoms): 635 to 1,289 s each on 16 vCPUs (AMD EPYC, Intel Xeon).", "r²SCAN relaxation of the stack in our DFT code, 10 runs (241 atoms): 327 to 1,327 s each on 16 vCPUs (AMD EPYC, Intel Xeon)."]}